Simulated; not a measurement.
{"formula": "FeTe2", "space_group": "Pnnm", "property": "point defect", "of": {"defect": "interstitial H"}, "method": {"name": "r²SCAN supercell at one k-point, searched from several starting structures in PBEsol, corrected for its size, and set against HSE06's band edges", "program": "VASP 6.6.1, with our DFT code for the band edges and the permittivity, and pydefect 0.10.1 for the correction", "known_error": "Hydrogen's levels were 0.07 eV from measured ones on average in eight semiconductors; formation energies were 0.5 eV off for Schottky and Frenkel pairs, nearly all in halides, and a like calculation of neutral oxygen vacancies was 0.8 eV off."}, "notes": ["Charges from +1 to −1 were calculated, in a supercell of 48 atoms whose images lie 10.5 Å apart. There, at one mean-value k-point, away from Γ, VASP relaxed twelve defect structures with PBEsol, and then, with r²SCAN, the best at each charge that the defect held. A relaxation stops, often at its first step in the second functional, once it is predicted to gain under 4 meV more in the first or 8 meV in the second, and that gain is counted. One that runs out of steps may have up to 50 meV left. The size correction (after Kumagai and Oba) uses a static permittivity of 21 to 32 by axis.", "H₂ is taken as no richer than at 1000 K and 1 bar, and all else is at 0 K.", "Only the nearest neighbours are listed, so longer bonds may be left out. HSE06 may make the gap of a non-magnetic compound of Fe far too wide, as it does pyrite's by over 1 eV, so levels may lie nearer one edge or both than is given. The edges' error also passes into the formation energies of charged states, and of those with a shallow or localised carrier."], "caution": "The crystal's structure or ground state is in some doubt; see the notes after the results.", "structure": {"cell": {"a": 5.246, "b": 6.246, "c": 3.88}, "sites": [["Fe", "2a", 0, 0, 0], ["Te", "4g", 0.2241, 0.363, 0]], "relaxed_in": "r²SCAN", "starting_structure": "a calculated one from the Materials Project"}, "values": {"host_band_gap_eV": 1.09, "stable_charges": [1, -1], "transition_levels": [{"charges": "+1/-1", "above_valence_band_eV": 0.82, "below_conduction_band_eV": 0.27}], "formation_energy_with_fermi_level_at_valence_band_top_eV": {"+1": 1.25, "-1": 2.88}, "formation_energy_with_fermi_level_in_mid_gap_eV": 1.79, "growth_for_these_energies": {"favours_the_defect": "most", "chemical_potentials_from_elements_at_0_K_eV": {"H": -0.71}, "in_equilibrium_with": ["H₂ gas at 1000 K and 1 bar"]}}, "ground_state": {"method": "r²SCAN", "program": "our DFT code", "energy_above_hull_meV_per_atom": 25, "magnetic_order": "none"}, "notes_on_the_results": {"notes": ["Aligned by the mean electrostatic potential, HSE06's valence-band top lies 0.34 eV below r²SCAN's, and its conduction-band bottom 0.35 eV above r²SCAN's, whose gap is 0.40 eV with the supercell's settings. These values leave out spin–orbit coupling, which narrows the ground state's gap by 0.02 eV. Unless it is said below, a deep level stays put while those edges move, so its depth changes by that edge's shift.", "The level (+1/−1) takes more than one electron at once (negative U), and there the charge 0 lies 0.26 eV higher by a hydrogen-like estimate.", "At a charge of +1, it has 1 Fe at 1.48 Å. At a charge of −1, it has 1 Te at 1.76 Å.", "The remaining notes are on the crystal's structure and ground state.", "In r²SCAN, a gap as narrow as this crystal's is often half the real one, or less."]}, "run_times": {"this_property": ["Our DFT code, r²SCAN single point (6 atoms, 72 k-points): 6 s on 4 vCPUs (AMD EPYC).", "Our DFT code, HSE06 single point with band energies (6 atoms, 175 k-points, bands at 8 k-points): 2.1 min on 16 vCPUs (AMD EPYC).", "Our DFT code, r²SCAN single point with band energies (6 atoms, 180 k-points, bands at 4 k-points): 8 s on 4 vCPUs (AMD EPYC).", "Our DFT code, r²SCAN DFPT Γ-point phonons, permittivity and Born charges with their ground state (6 atoms, 200 k-points, further k-points of its own for the field's response): 41 s on 16 vCPUs (AMD EPYC).", "pydefect, finite-size charge corrections, 12 runs: 2 to 3 s each on 4 vCPUs (AMD EPYC), summing to 30 s.", "Its runs, timed or not, include those on the perfect crystal, and any on an element, but not those behind its hull of competing phases."]}}